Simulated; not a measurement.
{"material": "amorphous SiO₂/largely crystalline HfO₂ with an oxide layer of 75% Sc and 25% Y", "family": "dipole layers between amorphous silica and largely crystalline hafnia", "design": {"dopant": "Y", "codopant": "Sc", "share": 75}, "added_cations_1e14_per_cm2": {"Sc": 5.44, "Y": 1.81}, "method": "Learned potentials made this structure. NEP89 quenched the two films, and PET-MAD relaxed them, and then, with every mass set to 25 u, melted the middle of the stack at 5000 K, held it at 3200 K for 4.5 ps, cooled it to 1400 K in 9 ps and then to 100 K, and relaxed it. r²SCAN at 500 eV (PAW, Γ point, dipole correction) then relaxed it for up to 12 steps, towards 0.12 eV/Å. Atoms tagged 0 stayed where the potentials put them, and those tagged 2 moved as one body. The undoped stacks' and crystalline oxides' values were calculated beforehand in the DFT code, with the same PAW files. A threshold shift is the vacuum step of a blank, which is the same stack with a layer of HfO₂, less this stack's.", "check_against_measurements": "This method missed its check: for six elements, differences between mean shifts were 0.32 V off, where 0.25 was allowed and predicting no change gives 0.44. That supports a large change's direction, and not its size. The other quantities are unchecked. Measured with Sc alone, in other stacks: −0.05 V for a whole film of its oxide, with fixed charge taken out (Adachi et al., ECS Transactions 11(4), 157, 2007). Measured with Y alone, in other stacks: −0.14 V for 0.1 nm of its oxide, and −0.22 V for 0.7 nm (Zheng et al., IEEE Transactions on Electron Devices, 2022).", "limits": "There is no silicon channel, gate metal or fixed charge, and the layer was put at the interface by hand. The potentials have no explicit long-range electrostatics. PET-MAD's energies favour large dipoles more than r²SCAN's do, so it probably exaggerates differences between layers. The slab's free faces can set its gap. The melt's height is fixed by an assumed volume for each oxide, which the added thickness mostly repeats.", "note": "This is one small glass. Its step scatters from glass to glass by 0.6 to 1.2 V, depending on the layer, so only the mean of many is a prediction. A state's shares are as the DFT code divides it among the atoms, and another division would give other shares.", "zero_of_the_shifts": "The blank only adds HfO₂ to HfO₂, which should shift nothing, yet its vacuum step lies 0.26 ± 0.05 V from that of the stack with no layer, for an unknown cause. So the zero of these shifts is unsure by about that much, and those from the blank were mostly more negative than the measured ones. This layer's mean shift is negative from the blank and positive from the stack with no layer, so the calculation doesn't show which way it moves a threshold.", "threshold_shift_of_all_cells_V": {"mean": -0.136, "standard_error": 0.066, "cells": 128, "mean_from_the_stack_with_no_layer": 0.129}, "r2SCAN": {"vacuum_step_hafnia_less_silica_eV": -1.591, "slab_gap_eV": 4.13, "highest_filled_state_shares": {"Si": 0.01, "O": 0.94, "Hf": 0.02, "Sc": 0.03, "Y": 0.01}, "lowest_empty_state_shares": {"Si": 0.0, "O": 0.39, "Hf": 0.61, "Sc": 0.0, "Y": 0.0}, "threshold_shift_V": -0.43, "largest_force_left_eV_per_angstrom": 0.077, "dopants": {"Sc": {"effective_coordination_number": 5.03, "oxygen_bond_angstrom": 2.087, "share_of_its_oxygens_on_Si": 0.24, "share_of_its_oxygens_on_Hf": 0.72}, "Y": {"effective_coordination_number": 5.16, "oxygen_bond_angstrom": 2.264, "share_of_its_oxygens_on_Si": 0.55, "share_of_its_oxygens_on_Hf": 0.36}}, "Si_O_Si_bridges": 43, "oxygens_on_one_Si": 10, "O_O_bonds": 0}, "structure_from_the_learned_potentials": {"cell_angstrom": [10.5, 10.5, 29.0], "elements": "Si O O Si O O Si O O O O O O O O O O O Si Si O Si O O O O Si Si O O Si O O Si Si O Si O Si Si O O O O Si Si O O O O O O O Si Si O O O Si Si Si O O Si O O O Si O O O Si O Hf Hf O Hf O O O Hf O O Hf O O O O O O Hf Hf Hf O O O O Hf O Hf Hf O O Hf Hf O O Hf O Hf Hf O Hf O Hf O Hf O O O O O Hf O O Hf O O O Hf O O O O O O O O O O O Hf O Hf O O O O O Sc O O Sc O O Y Sc O Sc O Sc Y O Sc", "tags": "11011001011100100110111101100100010001010000011110010010001101101000101011122212211221222112121122221112122112222112111122112212112121122122111211111111111111111111", "positions_angstrom": [[5.122, 9.536, 11.142], [3.629, 6.793, 9.785], [6.627, 9.704, 5.506], [10.148, 2.383, 12.231], [4.68, 8.116, 11.792], [6.718, 4.893, 7.7], [4.509, 2.993, 8.413], [5.885, 2.918, 9.252], [7.6, 8.615, 7.797], [10.253, 2.85, 10.7], [5.312, 5.674, 11.554], [6.503, 9.524, 10.261], [5.556, 5.339, 5.362], [1.045, 4.351, 6.023], [0.582, 9.817, 10.751], [8.348, 3.036, 8.363], [1.243, 9.675, 5.637], [7.501, 4.594, 10.329], [1.19, 6.087, 11.166], [0.204, 8.68, 6.413], [2.292, 2.306, 10.597], [7.771, 9.645, 16.165], [1.448, 10.042, 13.233], [0.769, 7.312, 10.187], [4.457, 6.346, 7.482], [8.86, 0.424, 16.182], [4.046, 6.701, 11.34], [7.862, 9.688, 6.582], [9.864, 2.401, 6.326], [1.454, 4.802, 10.261], [4.021, 10.445, 8.522], [7.293, 3.114, 5.914], [2.915, 6.08, 5.389], [1.177, 3.23, 9.963], [3.371, 5.82, 8.545], [4.822, 3.277, 6.833], [7.117, 3.914, 8.943], [9.003, 8.667, 9.93], [1.555, 5.878, 6.279], [6.897, 5.848, 11.147], [3.652, 4.265, 8.962], [3.831, 10.454, 5.402], [1.917, 5.953, 7.86], [3.85, 1.557, 8.612], [6.113, 4.17, 6.361], [0.064, 9.927, 12.349], [6.998, 7.058, 10.065], [1.295, 0.959, 15.702], [9.138, 3.462, 13.02], [1.891, 1.73, 6.255], [5.171, 9.845, 7.541], [9.639, 0.83, 12.417], [8.015, 0.734, 7.071], [0.844, 2.901, 6.759], [9.233, 5.117, 13.02], [9.223, 9.119, 5.904], [2.683, 10.059, 7.687], [0.941, 3.118, 8.373], [0.09, 8.689, 9.653], [7.49, 8.484, 9.451], [2.395, 0.167, 6.2], [9.656, 8.737, 12.903], [9.545, 5.676, 14.498], [8.362, 2.306, 6.892], [3.97, 9.907, 10.033], [4.749, 7.971, 5.483], [0.517, 7.113, 6.021], [4.431, 6.442, 5.868], [4.941, 0.099, 12.336], [0.293, 8.938, 8.02], [0.95, 2.405, 13.176], [5.069, 9.499, 5.942], [2.308, 9.245, 17.622], [6.355, 1.929, 19.582], [9.061, 0.537, 18.375], [3.727, 9.163, 21.818], [4.844, 7.415, 22.107], [6.209, 0.412, 23.579], [10.346, 7.298, 19.924], [3.725, 5.668, 21.819], [4.842, 0.414, 22.104], [2.852, 2.21, 17.868], [5.007, 0.388, 19.943], [7.508, 9.157, 23.208], [3.727, 2.166, 21.817], [10.389, 0.514, 19.973], [8.977, 5.661, 21.819], [6.253, 2.158, 21.621], [8.652, 0.408, 23.63], [3.089, 7.094, 16.032], [9.275, 3.985, 17.964], [2.259, 9.162, 23.212], [1.217, 5.643, 19.514], [3.403, 3.916, 23.631], [5.423, 3.86, 19.788], [4.667, 3.624, 16.378], [8.652, 3.906, 23.629], [4.841, 3.917, 22.105], [8.656, 7.41, 23.636], [7.504, 2.157, 23.205], [3.788, 0.288, 18.006], [7.406, 9.775, 17.764], [4.905, 9.033, 18.018], [2.256, 2.164, 23.207], [1.44, 5.911, 16.058], [0.96, 3.914, 23.581], [8.978, 9.157, 21.818], [1.149, 9.163, 19.439], [2.451, 5.491, 17.819], [10.096, 7.409, 22.11], [10.092, 3.909, 22.106], [1.007, 9.153, 21.628], [7.507, 5.658, 23.208], [2.36, 0.365, 19.56], [6.337, 9.186, 19.482], [3.408, 7.416, 23.638], [1.361, 2.17, 19.443], [5.026, 5.857, 18.035], [3.78, 0.175, 15.926], [10.068, 9.228, 18.188], [6.255, 9.156, 21.624], [6.215, 7.41, 23.581], [3.677, 7.398, 17.9], [2.345, 7.429, 19.478], [6.21, 3.912, 23.579], [2.256, 5.665, 23.211], [10.432, 2.172, 17.904], [1.003, 2.158, 21.623], [7.919, 5.345, 18.406], [6.335, 5.88, 19.515], [6.254, 5.66, 21.623], [2.588, 6.382, 12.028], [1.004, 5.658, 21.625], [10.3, 4.003, 19.855], [10.47, 5.693, 12.14], [3.402, 0.416, 23.629], [8.976, 2.157, 21.815], [2.395, 3.919, 19.782], [0.965, 7.409, 23.586], [0.961, 0.414, 23.58], [5.102, 7.472, 20.039], [6.511, 2.849, 16.422], [7.563, 7.595, 19.431], [10.092, 0.408, 22.106], [8.468, 8.142, 16.177], [0.714, 7.782, 15.436], [10.477, 5.771, 17.64], [5.542, 1.562, 17.746], [7.645, 0.37, 19.896], [3.881, 4.046, 18.228], [1.399, 3.93, 15.621], [7.85, 5.851, 12.478], [5.253, 0.496, 14.378], [8.527, 3.539, 16.155], [7.862, 2.493, 18.385], [10.174, 2.254, 15.208], [1.921, 9.623, 15.546], [6.627, 9.698, 15.076], [9.5, 7.662, 14.522], [6.498, 1.918, 14.82], [2.876, 2.379, 15.65], [2.735, 1.162, 12.288], [3.746, 1.928, 13.971], [9.098, 7.398, 18.184]]}, "structure_after_r2SCAN": {"cell_angstrom": [10.5, 10.5, 29.0], "elements": "Si O O Si O O Si O O O O O O O O O O O Si Si O Si O O O O Si Si O O Si O O Si Si O Si O Si Si O O O O Si Si O O O O O O O Si Si O O O Si Si Si O O Si O O O Si O O O Si O Hf Hf O Hf O O O Hf O O Hf O O O O O O Hf Hf Hf O O O O Hf O Hf Hf O O Hf Hf O O Hf O Hf Hf O Hf O Hf O Hf O O O O O Hf O O Hf O O O Hf O O O O O O O O O O O Hf O Hf O O O O O Sc O O Sc O O Y Sc O Sc O Sc Y O Sc", "tags": "11011001011100100110111101100100010001010000011110010010001101101000101011122212211221222112121122221112122112222112111122112212112121122122111211111111111111111111", "positions_angstrom": [[5.141, 9.594, 11.129], [3.683, 6.783, 9.793], [6.627, 9.704, 5.506], [10.204, 2.659, 12.202], [4.743, 8.17, 11.794], [6.718, 4.893, 7.7], [4.509, 2.993, 8.413], [5.884, 2.924, 9.258], [7.6, 8.615, 7.797], [10.255, 3.14, 10.68], [5.356, 5.711, 11.596], [6.536, 9.569, 10.26], [5.556, 5.339, 5.362], [1.045, 4.351, 6.023], [0.444, 10.056, 10.624], [8.348, 3.036, 8.363], [1.243, 9.675, 5.637], [7.501, 4.622, 10.328], [1.283, 6.246, 11.14], [0.204, 8.68, 6.413], [2.29, 2.471, 10.534], [7.592, 10.036, 15.955], [1.368, 10.248, 13.087], [0.93, 7.539, 10.241], [4.457, 6.346, 7.482], [8.709, 0.776, 15.952], [4.11, 6.751, 11.35], [7.862, 9.688, 6.582], [9.864, 2.401, 6.326], [1.502, 4.983, 10.184], [4.021, 10.445, 8.522], [7.293, 3.114, 5.914], [2.915, 6.08, 5.389], [1.184, 3.409, 9.925], [3.371, 5.82, 8.545], [4.822, 3.277, 6.833], [7.117, 3.914, 8.943], [9.012, 8.576, 9.924], [1.555, 5.878, 6.279], [6.914, 5.899, 11.122], [3.652, 4.265, 8.962], [3.831, 10.454, 5.402], [1.917, 5.953, 7.86], [3.85, 1.557, 8.612], [6.113, 4.17, 6.361], [-0.029, 10.199, 12.223], [6.938, 7.078, 10.013], [1.152, 1.297, 15.498], [9.209, 3.732, 13.038], [1.891, 1.73, 6.255], [5.171, 9.845, 7.541], [9.629, 1.135, 12.351], [8.015, 0.734, 7.071], [0.844, 2.901, 6.759], [9.309, 5.377, 12.986], [9.223, 9.119, 5.904], [2.683, 10.059, 7.687], [0.941, 3.118, 8.373], [0.083, 8.786, 9.642], [7.49, 8.496, 9.444], [2.395, 0.167, 6.2], [9.498, 9.052, 12.742], [9.64, 6.053, 14.419], [8.362, 2.306, 6.892], [3.973, 9.882, 10.014], [4.749, 7.971, 5.483], [0.517, 7.113, 6.021], [4.431, 6.442, 5.868], [4.899, 0.22, 12.25], [0.293, 8.938, 8.02], [1.022, 2.658, 13.103], [5.069, 9.499, 5.942], [2.059, 9.704, 17.401], [6.082, 2.421, 19.31], [8.792, 1.005, 18.145], [3.464, 9.659, 21.543], [4.582, 7.911, 21.832], [5.947, 0.908, 23.304], [10.092, 7.757, 19.675], [3.463, 6.164, 21.544], [4.58, 0.91, 21.829], [2.584, 2.682, 17.564], [4.736, 0.883, 19.666], [7.245, 9.653, 22.933], [3.464, 2.662, 21.542], [10.126, 1.038, 19.707], [8.715, 6.157, 21.544], [5.991, 2.654, 21.346], [8.39, 0.904, 23.355], [2.758, 7.657, 15.727], [9.01, 4.471, 17.71], [1.997, 9.658, 22.937], [0.976, 6.117, 19.237], [3.14, 4.412, 23.356], [5.144, 4.356, 19.503], [4.416, 4.078, 16.044], [8.389, 4.402, 23.354], [4.579, 4.412, 21.83], [8.394, 7.906, 23.361], [7.242, 2.653, 22.93], [3.527, 0.78, 17.736], [7.12, 10.29, 17.499], [4.639, 9.507, 17.763], [1.994, 2.66, 22.932], [1.131, 6.347, 15.758], [0.698, 4.41, 23.306], [8.716, 9.653, 21.543], [0.902, 9.643, 19.18], [2.196, 5.993, 17.514], [9.834, 7.905, 21.835], [9.83, 4.405, 21.83], [0.745, 9.648, 21.352], [7.245, 6.154, 22.933], [2.092, 0.859, 19.301], [6.059, 9.669, 19.214], [3.146, 7.912, 23.363], [1.104, 2.656, 19.153], [4.764, 6.347, 17.726], [3.624, 0.553, 15.685], [9.786, 9.695, 17.999], [5.993, 9.652, 21.348], [5.952, 7.906, 23.306], [3.391, 7.887, 17.602], [2.081, 7.894, 19.212], [5.948, 4.408, 23.304], [1.994, 6.16, 22.936], [10.164, 2.636, 17.595], [0.741, 2.654, 21.348], [7.657, 5.804, 18.199], [6.034, 6.367, 19.236], [5.992, 6.155, 21.348], [2.654, 6.459, 12.054], [0.742, 6.154, 21.35], [10.053, 4.456, 19.582], [10.531, 5.874, 12.07], [3.14, 0.911, 23.354], [8.714, 2.653, 21.54], [2.148, 4.403, 19.481], [0.703, 7.905, 23.311], [0.699, 0.91, 23.305], [4.821, 7.957, 19.77], [6.277, 3.343, 16.178], [7.274, 8.076, 19.161], [9.83, 0.904, 21.83], [8.235, 8.513, 16.057], [0.376, 8.263, 15.253], [10.221, 6.215, 17.39], [5.256, 2.082, 17.492], [7.369, 0.862, 19.641], [3.61, 4.527, 17.891], [1.208, 4.351, 15.402], [7.91, 6.049, 12.423], [5.141, 0.819, 14.245], [8.29, 4.037, 15.903], [7.591, 2.965, 18.102], [9.986, 2.559, 15.15], [1.732, 9.919, 15.308], [6.538, 9.976, 14.783], [9.191, 8.03, 14.352], [6.405, 2.237, 14.713], [2.673, 2.798, 15.288], [2.74, 1.304, 12.157], [3.728, 2.268, 13.722], [8.849, 7.827, 17.99]]}, "run_times": ["melt and quench of 2 cells with the learned potential PET-MAD, 64 runs (164 atoms): 3,015 to 5,520 s each on 4 vCPUs (AMD EPYC, Intel Xeon).", "r²SCAN relaxation, 128 runs (164 atoms): 101 to 997 s each on 16 vCPUs (AMD EPYC, Intel Xeon).", "HSE06 single point, 4 runs (164 atoms): 421 to 898 s each on 16 vCPUs (AMD EPYC, Intel Xeon)."]}